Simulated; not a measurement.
{"formula": "Cs4CeSm3S8", "space_group": "R-3m", "property": "band gap", "method": {"name": "HSE06, without phonons or spin–orbit coupling", "program": "our DFT code", "known_error": "We have no test on such magnets, and in our tests on 44 magnetic insulators of 3d metals HSE06 missed the measured gap by 0.7 eV on average."}, "notes": ["Whether the gap is direct is left open, since the calculated cell is nearly 4 copies of a smaller one, whose bands it folds together.", "Real 4f levels can lie within the gap, and absorb light below it.", "The remaining notes are on the crystal's structure and ground state.", "Sm is calculated as trivalent, with its 4f electrons held in the core, so their moment and levels are left out. Its PAW file is pslibrary's, regenerated with an added f projector that was set by agreement with VASP.", "r²SCAN leaves the 4f electron of trivalent Ce at the Fermi level, which can make an insulator a metal. A partly filled 4f shell has several states in r²SCAN, and a calculation can end in one that is up to 0.1 eV per atom above the lowest. Sm's empty 4f level may really lie below the conduction band, and narrow the gap.", "r²SCAN+rVV10 can choose the wrong magnetic order, or give one to a crystal that really has none."], "caution": "The crystal's structure or ground state is in some doubt; see the notes after the results.", "values": {"band_gap_eV": 2.7, "gap_type": null, "least_direct_gap_eV": null}, "structure": {"cell": {"a": 8.349, "c": 24.109}, "sites": [["Cs", "3a", 0, 0, 0], ["Cs", "9e", 0.5, 0, 0], ["Ce", "3b", 0, 0, 0.5], ["Sm", "9d", 0.5, 0, 0.5], ["S", "6c", 0, 0, 0.2287], ["S", "18h", 0.1645, 0.8355, 0.1044]], "relaxed_in": "r²SCAN+rVV10", "starting_structure": "a calculated one from the Alexandria database"}, "ground_state": {"method": "r²SCAN+rVV10", "program": "our DFT code", "energy_above_hull_meV_per_atom": 4, "band_gap_eV": 0.52, "magnetic_order_without_the_4f_moments_of_Sm": "ferromagnetic", "kind_of_order_is_decided_in_this_method": false}, "notes_on_the_results": {"notes": ["The remaining notes are on the crystal's structure and ground state.", "The magnetic order is undecided, since the lowest states are too close to rank with confidence."]}, "run_times": {"this_property": ["Our DFT code, HSE06 single point with band energies (16 atoms, 16 k-points, bands at 3 k-points, spin-polarised): 4.8 min on 16 vCPUs (Intel Xeon)."]}}